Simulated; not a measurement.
{"formula": "CaSiO3", "space_group": "P-1", "property": "effective masses", "method": {"name": "r²SCAN without spin–orbit coupling or phonons, as the bare bands' conductivity masses, averaged over each edge's carriers at 300 K", "program": "The DFT code and BoltzTraP2 26.3.1"}, "notes": ["A carrier's mass is the harmonic mean over directions.", "The distance to the next band is the least at one k-point, among the states within 0.1 eV of the edge.", "Values are capped at 50 mₑ. A heavier mass is only rough, and the interpolation's noise can make it far too light.", "The remaining notes are on the crystal's structure and ground state.", "A real form can lie above another if it is made at high pressure or temperature. DFT can also misrank two forms, as r²SCAN puts rutile above anatase, and hcp Co above bcc.", "The gap in r²SCAN is typically 20 to 30% too narrow, by our tests."], "caution": "Some of these results are doubtful; see the notes after them.", "values": {"electron_mass_mₑ": 0.51, "electron_masses_by_direction_mₑ": {"at 33° from b": 0.48, "at 33° from the normal to the bc plane": 0.52, "at 8° from the normal to the ab plane": 0.55}, "electron_density_of_states_mass_mₑ": 0.51, "effective_density_of_conduction_states_at_300_K_per_cm3": 9e+18, "conduction_bottom_at": "Γ", "distance_to_the_next_conduction_band_eV": 1.09, "hole_mass_mₑ": 3.1, "hole_masses_by_direction_mₑ": {"at 37° from a": 1.1, "at 37° from the normal to the ac plane": 37, "at 10° from the normal to the ab plane": "over 50"}, "hole_density_of_states_mass_mₑ": 7.7, "effective_density_of_valence_states_at_300_K_per_cm3": 5.3e+20, "valence_top_at": "Γ", "distance_to_the_next_valence_band_eV": 0.1}, "structure": {"cell": {"a": 6.653, "b": 6.696, "c": 9.276, "alpha": 69.73, "beta": 83.48, "gamma": 75.99}, "sites": [["Ca", "2i", 0.0741, 0.4214, 0.3354], ["Ca", "2i", 0.238, 0.2554, 0.0005], ["Ca", "2i", 0.41, 0.7677, 0.3524], ["Si", "2i", 0.0428, 0.0219, 0.6988], ["Si", "2i", 0.2704, 0.7736, 0.9845], ["Si", "2i", 0.3927, 0.661, 0.7062], ["O", "2i", 0.0431, 0.7305, 0.4035], ["O", "2i", 0.1281, 0.6001, 0.0603], ["O", "2i", 0.1364, 0.0044, 0.8628], ["O", "2i", 0.1399, 0.1106, 0.264], ["O", "2i", 0.2449, 0.9012, 0.6135], ["O", "2i", 0.2677, 0.471, 0.7431], ["O", "2i", 0.386, 0.8432, 0.0946], ["O", "2i", 0.4127, 0.3831, 0.4058], ["O", "2i", 0.4534, 0.6898, 0.8648]], "relaxed_in": "r²SCAN", "starting_structure": "a measured one from the Crystallography Open Database"}, "ground_state": {"method": "r²SCAN", "program": "dft", "energy_above_hull_meV_per_atom": 14, "magnetic_order": "none"}, "notes_on_the_results": {"notes": ["Holes, whose edge lies at Γ: 1.07 mₑ at 37° from a, 37.2 at 37° from the normal to the ac plane and 86 at 10° from the normal to the ab plane, with a harmonic mean of 3.09. Their density-of-states mass, with all bands and valleys, is 7.66 mₑ. At the edge's own wavevector, the next band lies 0.34 eV lower. Among the states within 0.1 eV of the edge, that vertical distance falls to about 0.10 eV.", "The remaining notes are on the crystal's structure and ground state.", "The crystal lies 14 meV per atom above another structure of this formula, a measured one (COD 9005777) in space group P-1 too but with its atoms arranged differently."], "on_the_method": {"known_error": "We have no test on bands as narrow as its holes', whose masses depend strongly on the functional, and whose real carriers often hop as small polarons, while in our tests the electrons' masses of 12 semiconductors were 8% off HSE06's."}}, "run_times": {"this_property": ["r²SCAN single point with band energies, 6 runs (30 atoms, 32 k-points): from 10 s (bands at 1 k-point) to 53 s (bands at 320 k-points) on 16 vCPUs, summing to 3.8 min.", "BoltzTraP2, band interpolation and Boltzmann transport (30 atoms, 7 bands, 608 irreducible k-points): 6 s on 4 vCPUs (Intel Xeon).", "Together these used 61 vCPU-minutes."]}}